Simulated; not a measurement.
{"formula": "Ti3AlC2", "space_group": "P6_3/mmc", "property": "the elastic constants, and the bulk, shear and Young's moduli", "method": {"name": "small strains, starting from the crystal as relaxed in SCAN", "program": "VASP 6.6.1", "run_in": "SCAN", "as_run": ["VASP strained the relaxed crystal, in SCAN."], "in_general": "The cell is strained slightly along each independent direction, its atoms are relaxed, and the elastic constants are read from the stresses, in the ground state's own method and magnetic order. The moduli are Hill's means for a dense polycrystal at 0 K. They say how a perfect crystal gives at first, and nothing of when it yields or breaks. Our DFT code, VASP or ABINIT gives the forces and stresses, and our own scripts fit the constants to them. Outside our DFT code they also relax the atoms, and they correct VASP's stress for its cutoff."}, "notes": ["VASP strained the relaxed crystal, in SCAN."], "values": {"bulk_modulus_in_GPa": 168, "shear_modulus_in_GPa": 138, "Young's_modulus_in_GPa": 324}, "structure": {"cell": {"a": 3.064, "c": 18.59}, "sites": [["Ti", "2a", 0, 0, 0], ["Ti", "4f", "1/3", "2/3", 0.127], ["Al", "2b", 0, 0, 0.25], ["C", "4f", "1/3", "2/3", 0.5694]], "relaxed_in": "SCAN", "starting_structure": "a calculated one from the Materials Project"}, "notes_on_the_results": {"notes": ["Elastic constants in GPa (atoms relaxed under strains of about 2%, x along a and y in the plane of a and b): C₁₁ = 383, C₁₂ = 81.1, C₁₃ = 69.4, C₃₃ = 313, C₄₄ = 127.", "A polycrystal, by Hill's mean: bulk modulus 168 GPa, shear modulus 138 GPa, Young's modulus 324 GPa, Poisson's ratio 0.18."]}, "run_times": {"this_calculation": ["The learned potential PET-OMat, finite-difference Hessian to precondition DFT's relaxation, 4 runs (12 atoms): 10 to 15 s each on 4 vCPUs (Intel Xeon), summing to 46 s.", "VASP, SCAN relaxation in a fixed cell for the elastic constants, 2 runs (12 atoms, 1,444 k-points, 3 steps): 8.5 to 8.8 min each on 16 vCPUs (AMD EPYC).", "VASP, SCAN relaxation in a fixed cell for the elastic constants, 2 runs (12 atoms, 1,444 k-points): 25 min (5 steps) and 37 min (3 steps) on 32 vCPUs (Intel Xeon).", "Together these used 38 vCPU-hours."]}}